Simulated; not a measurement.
{"formula": "Pr2Ni5B4", "space_group": "C2/m", "property": "relaxed structure and formation energy", "method": {"name": "r²SCAN", "program": "our DFT code", "known_error": "On compounds of trivalent lanthanides with 4f in the core in our tests, it missed measured volumes by 1.5% and five formation enthalpies by 0.1 eV per atom on average. Its competing phases and elements may have used one too. Put on one zero, their energies agreed within 0.13 meV per atom in nine of ten, but about one magnetic run in fifty ended in another state."}, "notes": ["A learned potential took the relaxation's first steps, and DFT finished it. No distortion of lower symmetry was looked for, except any that an order of spins or orbitals brings, so the crystal may be unstable against one.", "The hull is built from a list of measured and predicted phases of these elements, in the same method. Most of those were relaxed by a learned potential and then loosely by DFT, which in a few left the potential's cell as it was.", "The states at the Fermi level are averaged over about 0.1 eV.", "A label such as Ni1 counts that element's sites, in the structure's order.", "The formation energy is relative to double hcp Pr, ferromagnetic fcc Ni and α-rhombohedral B.", "Our list of phases has no other structure of this formula, so none was compared.", "Pr is calculated as trivalent, with its 4f electrons held in the core, so their moment and levels are left out. Its PAW file is pslibrary's, regenerated with an added f projector that was set by agreement with VASP.", "Holding 4f in the core leaves false steps in formation energy from one lanthanide to the next. The energy above the hull mostly cancels these steps. A frozen 4f shell overstates the lanthanides' contraction. In our r²SCAN tests against measured cells, insulators' volumes were typically 2% too large with Pr or Nd and 1 to 2% too small with Dy to Tm, against 0.5% too large with Y, La or Lu."], "values": {"formation_energy_eV_per_atom": -0.466, "energy_above_hull_meV_per_atom": 0, "band_gap_eV": 0.0, "states_at_fermi_level_per_eV_per_atom": 0.47, "unenhanced_sommerfeld_coefficient_mJ_per_K2_per_mol_of_atoms": 1.1, "density_g_per_cm3": 7.49, "volume_Å3_per_atom": 12.47, "magnetic_order_without_4f_moments": "none", "dimensions_of_bonding": 3, "is_polar": false, "nearest_neighbours_Å": {"B–B": 1.68, "Ni–B": 2.02, "Pr–B": 2.88}, "neighbours": {"Pr": "6 B at 2.88 to 3.19 Å, 11 Ni at 2.94 to 3.36 Å and 3 Pr (2 at 3.44 and 1 at 3.63 Å) [1 more B at 3.64 Å]", "Ni1": "2 B at 2.05 Å (180° apart), 4 Ni at 2.54 Å and 6 Pr (4 at 3.13 and 2 at 3.36 Å)", "Ni2": "4 B at 2.02 to 2.19 Å, 5 Ni at 2.52 to 2.85 Å and 4 Pr (2 at 2.94, 1 at 3.10 and 1 at 3.27 Å)", "B1": "1 B at 1.68 Å, 5 Ni (2 at 2.02, 1 at 2.05 and 2 at 2.19 Å) and 2 Pr at 2.88 Å", "B2": "2 B at 1.68 and 1.74 Å (123° apart), 4 Ni (2 at 2.08 and 2 at 2.10 Å) and 3 Pr (1 at 2.92 and 2 at 2.94 Å)"}, "lowest_mixture_of_other_formulas": [{"formula": "PrNi2B2", "space_group": "C2/c", "share_of_atoms": 0.747, "formation_energy_eV_per_atom": -0.485, "structure_is_by_analogy": true}, {"formula": "PrNi3B", "space_group": "Imma", "share_of_atoms": 0.13, "formation_energy_eV_per_atom": -0.413, "structure_is_by_analogy": true}, {"formula": "PrNi12B6", "space_group": "Cmc2_1", "share_of_atoms": 0.123, "formation_energy_eV_per_atom": -0.401, "structure_is_from": "the Materials Project"}], "energy_above_that_mixture_meV_per_atom": 0}, "structure": {"cell": {"a": 9.751, "b": 5.1, "c": 6.774, "beta": 125.49}, "sites": [["Pr", "4i", 0.2743, 0, 0.8518], ["Ni", "2a", 0, 0, 0], ["Ni", "8j", 0.0763, 0.253, 0.3734], ["B", "4i", 0.2207, 0, 0.3403], ["B", "4i", 0.4017, 0, 0.3619]], "relaxed_in": "r²SCAN", "before_relaxation": {"source": "a calculated one from the Materials Project", "space_group": "C2/m", "cell": {"a": 9.762, "b": 5.096, "c": 6.773, "beta": 125.6}, "sites": [["Pr", "4i", 0.2748, 0, 0.8518], ["Ni", "2a", 0, 0, 0], ["Ni", "8j", 0.076, 0.2531, 0.3728], ["B", "4i", 0.2208, 0, 0.3407], ["B", "4i", 0.4014, 0, 0.3619]]}}, "notes_on_the_results": {"notes": ["The relaxed crystal is itself among the listed phases, one from the Materials Project, and the Materials Project or the COD lists a sample in its space group.", "No lower state came from starting with parallel or opposed spins."]}, "run_times": {"relaxation_and_ground_state": ["The learned potential PET-OMat, first guess at the structure, which DFT may not use (11 atoms): 7 s on 4 vCPUs (AMD EPYC).", "Our DFT code, r²SCAN single point, 2 runs (11 atoms): 13 s (72 k-points, spin-polarised) and 15 s (288 k-points, light settings) on 4 vCPUs (AMD EPYC).", "Our DFT code, r²SCAN single point, 9 runs: from 9 s (11 atoms, 288 k-points, spin-polarised, light settings) to 24 s (22 atoms, 144 k-points, spin-polarised, light settings) on 16 vCPUs (AMD EPYC), summing to 2.0 min.", "Our DFT code, r²SCAN relaxation (11 atoms, 288 k-points, 5 steps): 16 s on 16 vCPUs (AMD EPYC).", "Our DFT code, r²SCAN single point with band energies (11 atoms, 320 k-points, bands at 429 k-points): 15 s on 16 vCPUs (AMD EPYC).", "Together these used 43 vCPU-minutes."]}}